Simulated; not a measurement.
{"formula": "LiCaMnCl5", "space_group": "C2/c", "property": "altermagnetism and spin splitting", "method": {"name": "r²SCAN+U+rVV10 (U = 1.7 eV on Mn)", "program": "dft", "known_error": "Its classing of a given order agreed with a second analysis for all 137 antiferromagnets in our tests, so it is as sure as the calculated order and structure."}, "notes": ["These values belong to the calculated collinear order, which may well not be the real one, and another order would have others.", "The remaining notes are on the crystal's structure and ground state.", "In our tests on five chlorides and bromides, the gap in r²SCAN with a U was up to 1.5 eV too narrow.", "r²SCAN+U+rVV10 can choose the wrong magnetic order, or give one to a crystal that really has none."], "caution": "The crystal's structure or ground state is in some doubt; see the notes after the results.", "structure": {"cell": {"a": 10.189, "b": 10.222, "c": 10.114, "beta": 119.79}, "sites": [["Li", "4e", 0, 0.3063, 0.25], ["Ca", "4a", 0, 0, 0], ["Mn", "4e", 0, 0.6293, 0.25], ["Cl", "4e", 0, 0.0818, 0.25], ["Cl", "8f", 0.0316, 0.2613, 0.9686], ["Cl", "8f", 0.194, 0.4639, 0.3341]], "relaxed_in": "r²SCAN+U+rVV10 (U = 1.7 eV on Mn)", "starting_structure": "a calculated one from the Alexandria database"}, "values": {"is_altermagnet": false, "largest_spin_moment_within_a_sphere_μB": 4.34}, "ground_state": {"method": "r²SCAN+U+rVV10", "program": "dft", "energy_above_hull_meV_per_atom": 99, "magnetic_order": "antiferromagnetic", "kind_of_order_is_decided_in_this_method": false}, "notes_on_the_results": {"notes": ["In the calculated order, spins are opposed in all of the Mn–Mn pairs at 5.66 Å and in all at 5.71 Å. The real crystal's pattern can be another.", "It isn't an altermagnet, since an inversion takes one spin's atoms to the other's, which makes the two spins' bands the same at every k-point. None of the orders that were searched is one.", "The remaining notes are on the crystal's structure and ground state.", "The magnetic order is undecided, since the lowest states are too close to rank with confidence.", "The gap depends on the order: in r²SCAN+U+rVV10 and on the same k-points, another state, with a net moment of 5.0 μB per formula unit, has a gap that is 0.07 eV narrower."]}}